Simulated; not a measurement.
{"formula": "Bi2CuFeO6", "space_group": "R3", "property": "effective masses", "method": {"name": "r²SCAN+U without spin–orbit coupling or phonons, as the bare bands' conductivity masses, averaged over each edge's carriers at 300 K", "program": "The DFT code and BoltzTraP2 26.3.1", "known_error": "We have no test on magnets, whose masses depend strongly on the functional and the U."}, "notes": ["A carrier's mass is the harmonic mean over directions.", "The distance to the next band is the least at one k-point, among the states within 0.1 eV of the edge.", "A density-of-states mass is that of one band with both spins which would hold as many carriers.", "Spin–orbit coupling on its heavy atoms can change the masses markedly.", "The moments are held in their order, which a real crystal may have lost at 300 K. Another order, even of nearly the same energy, can halve or double a heavy mass.", "These masses can depend strongly on the U, and with the same U two codes differed by a quarter in one of our tests. Real carriers in such a crystal may hop as small polarons, which are left out.", "Coordinates of k are in the reciprocal axes of the conventional cell.", "The remaining notes are on the crystal's structure and ground state.", "r²SCAN binds monovalent Cu in oxides too weakly against divalent Cu and the metal, by about 0.1 eV for each Cu atom in our test against measurement. So it makes Cu₂O unstable against CuO and Cu, though the real one is stable.", "r²SCAN+U can choose the wrong magnetic order, or give one to a crystal that really has none."], "caution": "Some of these results are doubtful; see the notes after them.", "values": {"electron_mass_mₑ": 0.9, "electron_masses_by_direction_mₑ": {"in the ab plane": 0.81, "along c": 1.1}, "electron_density_of_states_mass_mₑ": 1.2, "effective_density_of_conduction_states_at_300_K_per_cm3": 3.1e+19, "conduction_bottom_at": "zone-boundary point k = (0, 0.5, 1)", "distance_to_the_next_conduction_band_of_its_spin_eV": 1.11, "distance_to_the_conduction_bottom_of_the_other_spin_eV": 1.77, "hole_mass_mₑ": 1.2, "hole_masses_by_direction_mₑ": {"in the ab plane": 1.1, "along c": 1.6}, "hole_density_of_states_mass_mₑ": 5.0, "effective_density_of_valence_states_at_300_K_per_cm3": 2.8e+20, "valence_top_at": "near k = (0.22, 0.11, 0.78)", "distance_to_the_next_valence_band_of_its_spin_eV": 0.07, "distance_to_the_valence_top_of_the_other_spin_eV": 0.13}, "structure": {"cell": {"a": 5.531, "c": 13.688}, "sites": [["Bi", "3a", 0, 0, 0], ["Bi", "3a", 0, 0, 0.4978], ["Cu", "3a", 0, 0, 0.7181], ["Fe", "3a", 0, 0, 0.222], ["O", "9b", 0.1104, 0.3519, 0.7897], ["O", "9b", 0.1132, 0.7639, 0.29]], "relaxed_in": "r²SCAN+U (U = 2.5 eV on Fe)", "starting_structure": "a calculated one, made by putting other elements into a structure from the Materials Project or the Crystallography Open Database and relaxing it with the learned potential PET-OMat"}, "ground_state": {"method": "r²SCAN+U", "program": "dft", "energy_above_hull_meV_per_atom": 40, "magnetic_order": "ferrimagnetic"}, "notes_on_the_results": {"notes": ["The gap of these bands, 0.53 eV, is well under HSE06's, 1.31, but HSE06 can overstate the gaps of such compounds, so either may be the nearer.", "The real crystal may be a metal, without these band edges.", "The remaining notes are on the crystal's structure and ground state.", "The crystal has moments on Cu, which has no U, and in our tests on such compounds the gap in r²SCAN+U was typically a third of HSE06's."]}, "run_times": {"this_property": ["r²SCAN+U single point with band energies, 6 runs (10 atoms, 9×9×9 k-mesh, spin-polarised): from 18 s (bands at 1 k-point) to 53 s (bands at 320 k-points) on 16 vCPUs (AMD EPYC), summing to 3.5 min.", "BoltzTraP2, band interpolation and Boltzmann transport (10 atoms, 8 bands, 593 irreducible k-points): 8 s on 4 vCPUs (Intel Xeon).", "Together these used 57 vCPU-minutes."]}}